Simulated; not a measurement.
{"formula": "Cs2NaTlF6", "space_group": "Fm-3m", "property": "relaxed structure and formation energy", "method": {"name": "r²SCAN", "program": "our DFT code", "known_error": "On oxides and halides in our tests, it missed measured formation enthalpies by 0.07 eV per atom and volumes by 1% on average. Its competing phases and elements may have used any of our builds. Put on one zero, their energies agreed within 0.13 meV per atom in nine of ten, but about one magnetic run in fifty ended in another state."}, "notes": ["A learned potential took the relaxation's first steps, and DFT finished it. No distortion of lower symmetry was looked for, except any that an order of spins or orbitals brings, so the crystal may be unstable against one.", "The values with spin–orbit coupling rest on a further run, with no atom moved. All the others leave it out. In our tests on six compounds, our DFT code and VASP differed by 0.01 eV per atom on average in the coupling's effect on the formation energy.", "The hull is built from a list of measured and predicted phases of these elements, in the same method. Most of those were relaxed by a learned potential and then loosely by DFT, which in a few left the potential's cell as it was.", "Without spin–orbit coupling, which lowers free atoms of Tl, Pb, Bi and Po, the cohesive energy is too high.", "The formation energy is relative to bcc Cs, bcc Na, hcp Tl and F₂ molecules.", "Our list of phases has no other structure of this formula, so none was compared.", "The gap of a halide in r²SCAN is typically 25 to 35% too narrow, by our tests."], "values": {"formation_energy_eV_per_atom": -2.691, "energy_above_hull_meV_per_atom": 0, "cohesive_energy_eV_per_atom": 3.67, "band_gap_eV": 4.39, "gap_is_direct": true, "least_direct_gap_eV": 4.39, "density_g_per_cm3": 5.55, "volume_Å3_per_atom": 18.16, "magnetic_order": "none", "formation_energy_with_spin_orbit_eV_per_atom": -2.679, "band_gap_with_spin_orbit_eV": 4.37, "least_direct_gap_with_spin_orbit_eV": 4.37, "dimensions_of_bonding": 3, "is_polar": false, "nearest_neighbours_Å": {"Tl–F": 2.18, "Na–F": 2.32, "Cs–F": 3.18}, "neighbours": {"Cs": "12 F at 3.18 Å [CsF₁₂ cuboctahedron]", "Na": "6 F at 2.32 Å [NaF₆ octahedron]", "Tl": "6 F at 2.18 Å [TlF₆ octahedron]", "F": "1 Tl at 2.18 Å, 1 Na at 2.32 Å and 4 Cs at 3.18 Å"}, "shortest_distances_of_other_pairs_Å": {"Cs–Na": 3.89, "Cs–Tl": 3.89}, "lowest_mixture_of_other_formulas": [{"formula": "Cs2TlF5", "space_group": "C2/m", "share_of_atoms": 0.8, "formation_energy_eV_per_atom": -2.58, "structure_is_by_analogy": true}, {"formula": "NaF", "space_group": "Fm-3m", "share_of_atoms": 0.2, "formation_energy_eV_per_atom": -2.951, "structure_is_from": "the Materials Project"}], "energy_above_that_mixture_meV_per_atom": -37}, "structure": {"cell": {"a": 8.99}, "sites": [["Cs", "8c", 0.25, 0.25, 0.25], ["Na", "4a", 0, 0, 0], ["Tl", "4b", 0.5, 0.5, 0.5], ["F", "24e", 0.2576, 0, 0]], "relaxed_in": "r²SCAN", "before_relaxation": {"source": "a calculated one from the Materials Project", "space_group": "Fm-3m", "cell": {"a": 9.181}, "sites": [["Cs", "8c", 0.25, 0.25, 0.25], ["Na", "4a", 0, 0, 0], ["Tl", "4b", 0.5, 0.5, 0.5], ["F", "24e", 0.2591, 0, 0]]}}, "notes_on_the_results": {"notes": ["Through its 6 F, Na shares corners with 6 Tl. Through its 6 F, Tl shares corners with 6 Na. That count leaves out Cs.", "The relaxed crystal is itself among the listed phases, one from the Materials Project, and the Materials Project or the COD lists a sample in its space group.", "No moments survive from a start with parallel spins.", "The band gap is direct, at Γ."]}, "run_times": {"relaxation_and_ground_state": ["Our DFT code, r²SCAN single point, 3 runs (10 atoms): from 3 s (3×3×3 k-mesh) to 8 s (4×4×4 k-mesh, spin-polarised) on 4 vCPUs (AMD EPYC), summing to 18 s.", "Our DFT code, r²SCAN relaxation (10 atoms, 4×4×4 k-mesh, 3 steps): 8 s on 4 vCPUs (AMD EPYC).", "Our DFT code, r²SCAN single point with band energies, 2 runs (10 atoms, 4×4×4 k-mesh): 8 s (bands at 2 k-points) and 9 s (bands at 32 k-points) on 4 vCPUs (AMD EPYC).", "Our DFT code, r²SCAN+SOC single point with band energies (10 atoms, 3×3×3 k-mesh, bands at 7 k-points): 9 s on 4 vCPUs (AMD EPYC).", "Together these used 3.5 vCPU-minutes."]}}